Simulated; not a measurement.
{"formula": "KNaPb2As2", "space_group": "P3m1", "property": "band gap", "method": {"name": "HSE06, without phonons or spin–orbit coupling, but for the values that name the coupling", "program": "dft", "known_error": "In our tests on 56 compounds of Tl, Pb or Bi, HSE06 without spin–orbit coupling missed the measured gap by 0.5 eV on average, and was usually too wide."}, "notes": ["HSE06's band edges were sought on its k-mesh, at points where the ground state's bands lie at or near their edges, and where its own levels pointed to a narrower gap. So a place that symmetry doesn't fix is usually taken from those bands, and is only rough.", "The change that spin–orbit coupling makes to the gap is from HSE06 made self-consistent with it.", "The gap with the coupling is the one to compare with measurement.", "In our tests on 16 gaps under 4 eV, HSE06 with the coupling was 0.2 eV narrower than measured on average, and it can be 1 eV narrower in an ionic crystal.", "Coordinates of k are in the reciprocal axes of the conventional cell.", "The remaining notes are on the crystal's structure and ground state.", "The ground state's two gaps alone don't show whether spin–orbit coupling has inverted the bands."], "caution": "Some of these results are doubtful; see the notes after them.", "structure": {"cell": {"a": 4.234, "c": 11.655}, "sites": [["K", "1a", 0, 0, 0], ["Na", "1b", "1/3", "2/3", 0.4968], ["Pb", "1c", "2/3", "1/3", 0.2971], ["Pb", "1c", "2/3", "1/3", 0.7618], ["As", "1a", 0, 0, 0.642], ["As", "1b", "1/3", "2/3", 0.179]], "relaxed_in": "r²SCAN+rVV10", "starting_structure": "a calculated one from the Open Quantum Materials Database"}, "values": {"band_gap_eV": 0.55, "gap_type": "indirect", "valence_top_at": "near k = (0.06, 0.05, 0.01)", "conduction_bottom_at": "Γ", "least_direct_gap_eV": 0.79, "least_direct_gap_at": "near k = (0.05, 0, 0)", "band_gap_with_spin_orbit_eV": 0.32, "least_direct_gap_with_spin_orbit_eV": 0.39}, "ground_state": {"method": "r²SCAN+rVV10", "program": "dft", "energy_above_hull_meV_per_atom": 2, "band_gap_eV": 0.47, "band_gap_with_spin_orbit_eV": 0.28, "magnetic_order": "none"}, "notes_on_the_results": {"notes": ["At their nearest, the two edges' k-points lie 0.16 Å⁻¹ apart.", "In so narrow a gap the coupling may have inverted the bands, which this calculation doesn't check."]}, "run_times": {"this_property": ["HSE06 single point with band energies (6 atoms, 144 k-points, bands at 5 k-points): 89 s on 16 vCPUs (Intel Xeon).", "HSE06+SOC single point with band energies, 6 runs (6 atoms, 144 k-points): from 4.7 min (bands at 1 k-point) to 17 min (bands at 19 k-points) on 16 vCPUs (Intel Xeon), summing to 75 min.", "Together these used 20 vCPU-hours."]}}